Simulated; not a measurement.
{"material": "amorphous Ge₃₉Te₆₁", "family": "selector and phase-change alloys", "design": {"base": "Ge", "second": "Te", "second_percent": 61, "third": null, "third_percent": 0, "fourth": null, "fourth_percent": 0}, "nominal_atomic_percent": {"Ge": 39.0, "Te": 61.0}, "method": "One cell of this glass, which learned potentials quenched from the melt and DFT then relaxed. One cell's values scatter about the glass's. The melts were cooled under a load, which was chosen to bring six trial glasses near their measured densities. So fast a quench leaves more disorder than a real glass has, and the composition may really crystallise or unmix. VASP then calculated the cells in r²SCAN+rVV10 at one k-point, without spin. A cell counts as relaxed if no force is over 0.15 eV/Å. A learned potential proposes how the ions follow a strain or a field, and directions in which it slides are pinned. That can leave one cell's modulus a fifth too high. The moduli are Voigt's averages, an upper bound. Neighbours are counted within 0.4 Å of the sum of their covalent radii but not across four-membered rings, and their means are over the atoms. The mean bond length averages each kind of bond's median. The formation energy is from the elements' crystals and molecules, whose runs had their own cutoff and k-meshes, with no correction. The electrons' responses are plain r²SCAN's. The spectrum is of independent electrons on a finer mesh, with the empty bands raised by HSE06's shift. Tauc's line is fitted where α is 100,000 to 400,000 per cm. The index is at 1550 nm, from that spectrum alone. The index leaves out the defects' absorption, below the Tauc gap or under 0.25 eV in r²SCAN. A nearly gapless cell's index can be a fifth from the others'.", "check_against_measurements": {"summary": "Against measurements on chalcogenide films and glasses, this method's mean error, and its root-mean-square error in a change, were: density 3% low and 4% (32 cases, and 1 with no value); Young's modulus 14% low and 20% (32 cases); index 7% high and 11% (18 cases); dielectric constant κ 4% high and 24% (8 cases, and 2 with no value); Tauc gap 22% low and 29% (27 cases). Over amorphous materials of all sorts, they were 1% high and 2% for 50 bond lengths, and 1% high and 13% for 53 coordination numbers. Between like materials the Tauc gap did no better than predicting no change. There were too few cases to judge dielectric constant κ. No formation energy or thermal conductivity was compared.", "properties": {"density": {"bar": "met", "least_change_taken_as_resolved": "10%"}, "Young's modulus": {"bar": "missed, with an error in a change of 20%, against a bar of 13% and 44% for predicting no change", "least_change_taken_as_resolved": "22%"}, "refractive index": {"bar": "missed, with an error in a change of 11%, against a bar of 3.5% and 22% for predicting no change", "least_change_taken_as_resolved": "13%"}, "mean bond length": {"bar": "missed, with an error in a change of 2.7% among films, against a bar of 2% and 22% for predicting no change", "least_change_taken_as_resolved": "4%"}, "mean coordination number": {"bar": "missed, with an error in a change of 13% (15% among films), against a bar of 10% and 69% for predicting no change", "least_change_taken_as_resolved": "17%"}}, "failed": {"Tauc gap, between like materials": "an error in a change of 29%, against a bar of 9% and 24% for predicting no change"}}, "atoms_in_the_cell": {"Ge": 39, "Te": 61}, "density_g_per_cm3": 5.475, "youngs_modulus_gpa": 24.998, "mean_coordination": 2.9, "mean_bond_length_angstrom": 2.707, "formation_energy_ev_per_atom": 0.061, "refractive_index": 4.726, "tauc_gap_ev": 0.42, "bulk_modulus_gpa": 18.843, "shear_modulus_gpa": 9.773, "hse06_gap_between_levels_at_gamma_ev": 0.657, "failures": ["It gave no response to a field. Its ε∞ was very uneven or far too large, as a level in the gap can make it, and is left out."], "structure_from_the_learned_potential": {"cubic_cell_side_angstrom": 14.67, "positions_angstrom": {"Ge": [[7.549, 2.191, 11.385], [1.131, 13.692, 10.66], [6.407, 5.278, 1.466], [3.255, 0.33, 4.129], [11.076, 9.434, 5.145], [2.84, 8.541, 1.029], [9.014, 0.576, 5.836], [7.845, 6.34, 11.545], [14.311, 2.148, 11.801], [8.463, 13.216, 10.55], [10.01, 7.692, 1.917], [2.431, 11.183, 4.035], [7.261, 13.087, 14.278], [4.871, 11.036, 3.915], [12.586, 10.345, 1.362], [11.158, 12.903, 8.196], [12.912, 12.315, 12.207], [10.751, 12.854, 2.791], [10.756, 5.738, 7.954], [12.305, 1.059, 5.851], [12.784, 6.764, 14.506], [9.504, 8.989, 8.429], [13.596, 0.743, 0.33], [0.191, 3.76, 1.782], [4.57, 4.254, 9.179], [7.074, 2.021, 5.161], [12.66, 4.528, 1.072], [4.164, 14.618, 8.098], [3.842, 12.121, 0.629], [6.888, 11.295, 11.111], [1.168, 6.335, 9.108], [10.272, 9.233, 13.133], [6.868, 1.678, 2.642], [8.423, 4.256, 8.225], [13.421, 4.958, 4.827], [1.288, 9.25, 11.848], [4.639, 12.243, 7.216], [4.763, 8.367, 13.498], [0.143, 4.167, 8.316]], "Te": [[10.289, 7.326, 10.248], [9.153, 7.632, 6.256], [4.318, 1.799, 1.949], [2.41, 7.679, 7.311], [7.891, 4.394, 5.564], [12.704, 7.845, 2.385], [11.909, 2.579, 14.18], [14.479, 1.332, 2.739], [13.244, 14.653, 10.534], [7.903, 14.048, 2.046], [4.719, 0.035, 10.704], [1.951, 10.687, 14.194], [5.469, 9.244, 5.684], [9.063, 11.26, 4.517], [9.308, 4.002, 11.671], [10.547, 1.613, 7.712], [12.018, 13.39, 0.064], [1.25, 9.016, 3.388], [4.792, 14.158, 14.056], [7.338, 7.346, 2.798], [10.663, 0.787, 3.756], [7.306, 1.818, 8.821], [13.954, 7.759, 10.341], [9.871, 10.344, 1.066], [13.103, 9.635, 13.487], [4.654, 1.955, 6.328], [1.51, 0.154, 8.051], [13.135, 13.3, 6.313], [1.017, 5.394, 3.594], [1.141, 6.817, 14.279], [4.32, 11.48, 10.659], [2.071, 13.137, 2.315], [8.171, 3.392, 1.172], [4.542, 7.512, 3.699], [8.666, 12.806, 6.842], [10.492, 11.488, 11.197], [5.451, 13.427, 4.804], [13.129, 11.828, 3.648], [3.357, 5.116, 6.849], [11.308, 4.489, 3.352], [4.502, 4.446, 3.141], [8.705, 0.177, 12.681], [6.584, 6.097, 9.075], [9.975, 6.502, 14.233], [3.826, 8.482, 10.871], [7.257, 9.331, 12.818], [13.16, 6.726, 6.667], [14.38, 2.706, 5.97], [11.698, 10.245, 7.719], [5.776, 10.592, 1.524], [1.728, 4.016, 14.367], [5.552, 5.709, 13.645], [7.218, 10.117, 8.76], [0.309, 11.139, 10.081], [13.524, 5.382, 11.757], [5.077, 2.558, 12.104], [12.456, 3.906, 9.592], [1.148, 0.697, 13.62], [1.686, 2.475, 9.817], [2.917, 5.572, 10.963], [2.023, 11.825, 6.537]]}}, "structure_relaxed_by_dft": {"cubic_cell_side_angstrom": 14.766, "positions_angstrom": {"Ge": [[7.522, 2.406, 11.574], [0.933, 13.518, 10.508], [6.408, 5.069, 1.48], [3.244, 0.228, 4.063], [11.137, 9.523, 5.167], [3.171, 8.392, 0.85], [8.945, 0.531, 6.122], [7.987, 6.591, 11.384], [14.506, 1.976, 11.804], [8.79, 13.337, 10.52], [9.933, 7.92, 2.002], [2.405, 11.283, 3.761], [7.728, 13.245, 14.33], [4.821, 10.992, 3.856], [13.67, 10.145, 1.927], [10.963, 12.988, 8.37], [13.065, 12.662, 12.47], [10.876, 12.847, 2.941], [10.859, 5.754, 7.703], [12.218, 1.141, 6.412], [12.829, 6.852, 14.725], [9.485, 9.037, 8.39], [13.76, 0.821, 0.211], [0.204, 3.855, 1.828], [4.646, 4.24, 9.331], [7.062, 1.951, 5.265], [12.744, 4.651, 1.176], [4.02, 14.489, 7.961], [4.161, 12.141, 0.496], [6.897, 11.595, 11.03], [1.109, 6.21, 9.103], [10.767, 9.78, 13.808], [6.954, 1.554, 2.759], [8.421, 4.414, 8.302], [13.493, 5.09, 4.97], [1.31, 9.405, 11.453], [4.426, 12.126, 7.057], [4.591, 8.686, 13.099], [14.754, 3.988, 8.619]], "Te": [[10.388, 7.263, 10.045], [9.206, 7.667, 6.197], [4.418, 1.681, 1.93], [2.427, 7.445, 7.257], [7.902, 4.335, 5.608], [12.627, 7.795, 2.628], [12.279, 2.865, 14.078], [14.626, 1.372, 2.639], [13.218, 14.745, 10.457], [8.129, 14.137, 2.111], [4.73, 0.007, 10.447], [2.56, 10.536, 13.889], [5.294, 9.321, 5.79], [9.107, 11.289, 4.487], [9.285, 4.224, 11.912], [10.241, 1.641, 8.161], [11.948, 13.754, 14.748], [1.237, 9.145, 2.849], [5.208, 14.134, 13.998], [7.19, 7.222, 2.778], [10.752, 0.806, 4.207], [7.121, 2.1, 8.99], [14.068, 7.697, 10.386], [9.762, 10.572, 1.46], [13.547, 9.93, 14.003], [4.579, 1.827, 6.29], [1.366, 0.06, 8.01], [13.085, 13.438, 6.654], [1.039, 5.33, 3.776], [1.241, 6.88, 14.357], [4.274, 11.857, 10.449], [2.193, 13.19, 1.96], [8.272, 3.27, 1.317], [4.51, 7.39, 3.812], [8.524, 12.848, 7.001], [10.655, 11.562, 11.523], [5.406, 13.394, 4.767], [13.279, 11.934, 3.916], [3.427, 4.858, 6.943], [11.409, 4.462, 3.494], [4.533, 4.264, 3.204], [8.896, 0.351, 12.602], [6.496, 6.214, 9.084], [10.13, 7.009, 14.256], [3.879, 8.787, 10.524], [6.92, 9.983, 13.111], [13.28, 6.964, 6.705], [14.387, 2.837, 6.211], [11.662, 10.37, 7.773], [5.963, 10.595, 1.593], [1.893, 4.188, 14.632], [5.588, 5.526, 13.72], [7.166, 10.031, 8.901], [0.396, 11.038, 9.53], [13.376, 5.536, 12.13], [5.253, 2.924, 12.819], [12.456, 3.905, 9.863], [1.103, 0.314, 13.532], [1.757, 2.343, 9.815], [2.698, 5.275, 10.976], [1.808, 11.79, 6.233]]}}, "run_times": ["melt and quench on a learned NEP in LAMMPS, and an anneal on PET-MAD-S 1.6, 6 runs (100 atoms): 692 to 911 s each on 4 vCPUs (Intel Xeon).", "r²SCAN+rVV10 relaxation in VASP, 6 runs (100 atoms): 716 to 2,021 s each on 16 vCPUs (AMD EPYC, Intel Xeon).", "r²SCAN response to a field in VASP, 3 runs (100 atoms): 1,626 to 4,010 s each on 16 vCPUs (AMD EPYC, Intel Xeon).", "r²SCAN+rVV10 force constants in VASP, 3 runs (100 atoms): 577 to 1,192 s each on 16 vCPUs (AMD EPYC, Intel Xeon).", "r²SCAN+rVV10 elastic constants in VASP, 6 runs (100 atoms): 863 to 1,800 s each on 16 vCPUs (AMD EPYC, Intel Xeon).", "HSE06 levels in VASP, 4 runs (100 atoms): 159 to 262 s each on 16 vCPUs (AMD EPYC).", "r²SCAN optical spectrum in VASP, 4 runs (100 atoms): 444 to 688 s each on 16 vCPUs (AMD EPYC, Intel Xeon).", "r²SCAN response to a field in VASP, with no result: 112 s on 16 vCPUs (AMD EPYC)."]}